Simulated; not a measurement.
{"formula": "ZnSe", "space_group": "P6_3mc", "property": "Seebeck coefficient against doping and temperature", "of": {"carriers": "holes"}, "method": {"name": "Boltzmann equation at a constant relaxation time, on r²SCAN's bands with spin–orbit coupling", "program": "The DFT code and BoltzTraP2 26.3.1", "known_error": "In our only tests with gaps over 1 eV in r²SCAN, on three oxides and TiCoSb, whose gaps reach 2.2 eV, it fell short of all 14 measured coefficients, typically by a third. Our checks add no k-points between the lines that a note describes, so a value can occasionally be off by several times what they show, above all where many bands cross near an edge, as in a supercell."}, "notes": ["Each mass is that of one parabolic band with as many holes and the same conductivity or Seebeck coefficient.", "The values without an axis are for grains of all orientations side by side.", "While one sign of carrier conducts, the coefficient depends on how the relaxation time changes with energy, and not on its length. The second set of values has scattering in proportion to the density of states, which in doped crystals missed measurements by more, nearly always falling short, and sometimes had the wrong sign.", "Doping only moves the Fermi level in the static crystal's bands, which is crude at 10²¹ per cm³. Phonon drag and polarons are left out, and whether the crystal can be so doped or so heated isn't calculated.", "The remaining notes are on the crystal's structure and ground state.", "A crystal with this formula and space group has been made, but this one began from another, predicted structure, and needn't have the same arrangement of atoms.", "The gap in r²SCAN is typically 20 to 30% too narrow, by our tests."], "caution": "Some of these results are doubtful; see the notes after them.", "structure": {"cell": {"a": 4.005, "c": 19.65}, "sites": [["Zn", "2a", 0, 0, 0], ["Zn", "2b", "1/3", "2/3", 0.1669], ["Zn", "2b", "1/3", "2/3", 0.8333], ["Se", "2a", 0, 0, 0.1251], ["Se", "2b", "1/3", "2/3", 0.2917], ["Se", "2b", "1/3", "2/3", 0.9581]], "relaxed_in": "r²SCAN", "starting_structure": "a calculated one from the Alexandria database"}, "values": {"net_doping_per_cm3": [1e+18, 1e+19, 1e+20, 1e+21], "seebeck_coefficient_microvolt_per_K": {"300 K": [498, 304, 127, 36], "600 K": [590, 392, 203, 78], "900 K": [651, 454, 262, 118]}, "seebeck_coefficient_with_scattering_by_density_of_states_microvolt_per_K": {"300 K": [429, 240, 87, 5], "600 K": [529, 332, 148, 25], "900 K": [583, 385, 194, 50]}, "seebeck_coefficient_by_axis_microvolt_per_K": {"a": {"300 K": [494, 300, 130, 40], "600 K": [594, 396, 208, 83], "900 K": [658, 460, 269, 123]}, "c": {"300 K": [null, null, null, null], "600 K": [null, null, null, null], "900 K": [null, null, null, null]}}, "conductivity_over_relaxation_time_1e18_per_ohm_m_s": {"300 K": [0.034, 0.34, 3.3, 21], "600 K": [0.03, 0.3, 2.9, 21], "900 K": [0.027, 0.27, 2.6, 21]}, "conductivity_over_relaxation_time_by_axis_1e18_per_ohm_m_s": {"a": {"300 K": [0.035, 0.35, 3.3, 24], "600 K": [0.031, 0.31, 3.0, 24], "900 K": [0.028, 0.28, 2.8, 24]}, "c": {"300 K": [null, null, null, null], "600 K": [null, null, null, null], "900 K": [null, null, null, null]}}, "undoped_seebeck_coefficient_microvolt_per_K": {"900 K": -750}, "undoped_seebeck_coefficient_with_scattering_by_density_of_states_microvolt_per_K": {"900 K": -984}, "undoped_seebeck_coefficient_by_axis_microvolt_per_K": {"a": {"900 K": -729}, "c": {"900 K": -792}}, "undoped_conductivity_over_relaxation_time_1e18_per_ohm_m_s": {"900 K": 7.9e-05}, "undoped_conductivity_over_relaxation_time_by_axis_1e18_per_ohm_m_s": {"a": {"900 K": 7.8e-05}, "c": {"900 K": 7.9e-05}}, "undoped_carriers_of_each_sign_per_cm3": {"900 K": 380000000000000.0}, "fermi_level_below_the_valence_band_top_eV": {"300 K": [-0.08, -0.02, 0.07, 0.29], "600 K": [-0.22, -0.1, 0.03, 0.28], "900 K": [-0.39, -0.21, -0.02, 0.25]}, "conductivity_mass_in_electron_masses": {"300 K": [0.82, 0.83, 0.86, 1.3], "600 K": [0.93, 0.93, 0.97, 1.3], "900 K": [1.1, 1.1, 1.1, 1.4]}, "seebeck_mass_in_electron_masses": {"300 K": [1.0, 1.1, 1.1, 1.2], "600 K": [1.1, 1.1, 1.1, 1.4], "900 K": [1.1, 1.1, 1.2, 1.5]}, "highest_power_factor_over_relaxation_time_1e10_W_per_m_K2_s": {"300 K": 5.4, "600 K": null, "900 K": 29}, "doping_at_that_power_factor_per_cm3": {"300 K": 8e+19, "600 K": null, "900 K": 1e+21}, "seebeck_coefficient_at_that_power_factor_microvolt_per_K": {"300 K": 146, "600 K": null, "900 K": 118}, "gap_of_these_bands_eV": 1.76}, "ground_state": {"method": "r²SCAN", "program": "dft", "energy_above_hull_meV_per_atom": 0, "magnetic_order": "none"}, "notes_on_the_results": {"notes": ["The bands have a gap of 1.76 eV, against a gap of 1.88 eV without spin–orbit coupling.", "The sums count the calculated bands' states within 1.2 eV of the band edges, with BoltzTraP2's limit on the Fermi function's argument (fd._FD_XMAX) set to 60. For the second set, our script finds the mean squared velocity at each energy in bins of 0.005 meV, on up to eight randomly shifted k-meshes.", "BoltzTraP2 interpolated the bands from 138 k-points that symmetry leaves distinct, and misses further points near the edges by about 2 meV. The crystal's lattice planes lie up to 19.7 Å apart, so each k-point near a band edge was put on a line of 16 across the zone, at right angles to those planes. As a check, the sums were repeated with lines of half as many, and with a Fourier series that is smoother from one line to the next, each time with other random shifts. That changes the given tables of Seebeck coefficients and conductivities by 4% or less, with a coefficient's size taken as at least 86 μV/K and at most 500. Any that it changes by over 5%, or doesn't give, is null, as is an axis's coefficient wherever its conductivity is. So is any mass or power factor that rests on one, or itself changes by over 10%, or whose best doping isn't settled.", "The undoped values hang on the gap, and the coefficient above all on the assumption that electrons and holes have the same relaxation time. At 900 K they hold only for a perfect crystal, since a real one's defects can outnumber so few carriers. At 300 and 600 K so few carriers cross the gap that they aren't given.", "The highest power factor is sought among the dopings of 10¹⁷ to 10²¹ per cm³ that give the coefficient the carriers' own sign, and leave the Fermi level within 0.5 eV of the gap. At 900 K it is still rising at one of those limits."]}, "run_times": {"this_property": ["r²SCAN+SOC single point with band energies, 3 runs (12 atoms, 72 k-points): from 32 s (bands at 14 k-points) to 56 s (bands at 24 k-points) on 16 vCPUs (Intel Xeon), summing to 2.2 min.", "r²SCAN+SOC single point with band energies (12 atoms, 72 k-points, bands at 95 k-points): 8.3 min on 4 vCPUs (Intel Xeon).", "BoltzTraP2, band interpolation and Boltzmann transport, 3 runs (12 atoms, 36 bands): from 41 s (82 irreducible k-points) to 93 s (138 irreducible k-points) on 4 vCPUs (Intel Xeon), summing to 3.5 min.", "Together these used 82 vCPU-minutes."]}}